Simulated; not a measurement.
{"formula": "CdInSbTe", "space_group": "R3m", "property": "electric field gradients and quadrupole couplings", "method": {"name": "r²SCAN+rVV10", "program": "dft", "known_error": "In our tests on 74 crystals, 83 quadrupole couplings of various elements lay typically 10% from the measured ones, and within 25% four times in five, though small ones can be far off."}, "notes": ["The gradients are for atoms at rest. Vzz is the tensor's principal value of largest size. A coupling is the size of eQVzz/h, for the isotope's tabulated quadrupole moment Q (Stone, IAEA, INDC(NDS)-0833, 2021).", "Spin–orbit coupling is left out, which can move the gradients at and beside In, Sb and Te. In our tests it moved some heavy elements' by next to nothing, and Bi's in Bi₂Se₃ by over half.", "The remaining notes are on the crystal's structure and ground state.", "The ground state's two gaps alone don't show whether spin–orbit coupling has inverted the bands.", "Without spin–orbit coupling, a narrow gap in r²SCAN+rVV10 of a compound of Sb, Te, Hg or Tl can be too wide as well as too narrow.", "With spin–orbit coupling a gap in r²SCAN+rVV10 is usually too narrow, unless the bands are inverted, so it needn't be nearer the real one than the gap without."], "values": {"sites": {"Cd": {"Vzz_1e21_V_per_m2": -4.84, "asymmetry": 0.0}, "In": {"Vzz_1e21_V_per_m2": 8.02, "asymmetry": 0.0, "isotope": "115In", "quadrupole_coupling_size_MHz": 150, "highest_NQR_line_MHz": 24.9}, "Sb": {"Vzz_1e21_V_per_m2": -7.62, "asymmetry": 0.0, "Vzz_axis": "along c (towards a neighbouring Cd)", "isotope": "121Sb", "quadrupole_coupling_size_MHz": 100, "highest_NQR_line_MHz": 30.0}, "Te": {"Vzz_1e21_V_per_m2": 9.94, "asymmetry": 0.0}}}, "structure": {"cell": {"a": 4.605, "c": 22.667}, "sites": [["Cd", "3a", 0, 0, 0], ["In", "3a", 0, 0, 0.4961], ["Sb", "3a", 0, 0, 0.123], ["Te", "3a", 0, 0, 0.6218]], "relaxed_in": "r²SCAN+rVV10", "starting_structure": "a calculated one, made by putting other elements into a structure from the Materials Project or the Crystallography Open Database and relaxing it with the learned potential PET-OMat"}, "ground_state": {"method": "r²SCAN+rVV10", "program": "dft", "energy_above_hull_meV_per_atom": 17, "magnetic_order": "none"}, "notes_on_the_results": {"notes": ["By Löwdin's projections, Sb's p orbital along the axis of Vzz holds 1.41 electrons, and the two across it 1.17 each on average. These counts move charge from anions to cations, so they compare only between sites with like neighbours, and to about 0.03 electron. They can explain a change of tens of percent in a gradient, but no smaller one."]}, "run_times": {"this_property": ["r²SCAN+rVV10 single point with electric field gradients (4 atoms, 256 k-points): 9 s on 4 vCPUs (AMD EPYC).", "r²SCAN+rVV10 single point (4 atoms, 256 k-points): 9 s on 4 vCPUs (AMD EPYC).", "Together these used 72 vCPU-seconds."]}}